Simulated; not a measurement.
{"formula": "AlOCl", "space_group": "Pca2_1", "property": "one free layer's structure and bands, and the energy to peel it off the crystal", "method": {"name": "r²SCAN+rVV10, with HSE06 for the gap that is marked so", "program": "dft", "known_error": "In our tests its exfoliation energies lay within the wide scatter of measurements for three crystals and 35% under the one measurement for a fourth, the gaps of 11 monolayers were on average a fifth narrower than tunnelling spectra give on a substrate (which itself narrows them), and the ionisation energies of three dichalcogenides were within 0.15 eV of the usual values on a substrate, so that with the narrow gaps their affinities came out 0.4 to 0.6 eV too large, while wide-gap BN's ionisation energy was 1.5 eV too small. Those tests were all without HSE06."}, "notes": ["The layer's values leave out spin–orbit coupling.", "The shortest contact between the crystal's layers is Cl–Cl.", "The layer was relaxed with about 14 Å of vacuum between its images, keeping its symmetry, and wasn't tested for distortions or unstable vibrations. Its cell is converged to about 0.3% by its stress, with any steps made between relaxations in fixed cells.", "The space group and the ground state are the bulk crystal's, as are the sizes of the errors in the later notes, though their warnings about the method hold for the layer too.", "The remaining notes are on the crystal's structure and ground state.", "The gap in r²SCAN+rVV10 is typically 20 to 30% too narrow, by our tests."], "caution": "Some of these results are doubtful; see the notes after them.", "values": {"exfoliation_energy_meV_per_Å2": 11.0, "exfoliation_energy_meV_per_atom": 25, "layer_band_gap_eV": 5.06, "layer_gap_is_direct": true, "layer_valence_top_at": "Γ", "layer_conduction_bottom_at": "Γ", "layer_band_gap_hse06_eV": 5.89, "layer_ionisation_energy_eV": 8.47, "layer_electron_affinity_eV": 3.41, "layer_magnetic_order": "none", "layer_thickness_between_outermost_nuclei_Å": 5.49, "layer_strain_when_freed_percent": 0.0, "layer_spacing_in_the_crystal_Å": 8.15, "shortest_contact_between_layers_Å": 3.63}, "structure": {"free_layer": {"layer_group_in_its_standard_setting": "pb2_1a", "cell": {"a": 4.918, "b": 5.491, "gamma": 90.0}, "columns": ["element", "x", "y", "height_Å"], "atoms": [["Al", 0.0523, 0.4116, -0.804], ["Al", 0.5523, 0.0885, -0.804], ["Al", 0.0523, 0.9115, 0.804], ["Al", 0.5523, 0.5884, 0.804], ["O", 0.3994, 0.3734, -0.33], ["O", 0.8994, 0.1266, -0.33], ["O", 0.3994, 0.8734, 0.33], ["O", 0.8994, 0.6266, 0.33], ["Cl", 0.4482, 0.9943, -2.744], ["Cl", 0.9482, 0.5057, -2.744], ["Cl", 0.4482, 0.4943, 2.744], ["Cl", 0.9482, 0.0057, 2.744]], "relaxed_in": "r²SCAN+rVV10"}, "bulk_crystal": {"cell": {"a": 5.491, "b": 8.154, "c": 4.918}, "sites": [["Al", "4a", 0.0884, 0.0986, 0], ["O", "4a", 0.1266, 0.0405, 0.3472], ["Cl", "4a", 0.006, 0.6637, 0.3947]], "relaxed_in": "r²SCAN+rVV10", "starting_structure": "a calculated one from the Materials Cloud three-dimensional crystals database, as copied in the data set Massive Atomic Diversity"}}, "ground_state": {"method": "r²SCAN+rVV10", "program": "dft", "energy_above_hull_meV_per_atom": 40, "magnetic_order": "none"}, "notes_on_the_results": {"notes": ["Where the edges lie is less sure than the gap, since other valleys may come close.", "In HSE06, by the DFT code, at the same positions and without spin–orbit coupling, the layer's gap is 5.89 eV, direct or nearly so. The crystal's gap in HSE06 is 5.62 eV.", "The remaining notes are on the crystal's structure and ground state.", "Another structure of this formula, one from the Materials Project in space group Pmmn, lies 35 meV per atom below the crystal."]}, "run_times": {"this_property": ["r²SCAN+rVV10 single point, 7 runs (12 atoms): from 13 s to 21 s (both of those: 100 k-points) on 4 vCPUs (AMD EPYC), summing to 1.8 min.", "r²SCAN+rVV10 relaxation in a fixed cell, 3 runs (12 atoms, 25 k-points, cell with vacuum): from 8 s to 10 s (both of those: 5 steps) on 16 vCPUs (AMD EPYC), summing to 27 s.", "r²SCAN+rVV10 single point with band energies, 2 runs (12 atoms, 25 k-points, cell with vacuum): 11 s (bands at 35 k-points) and 13 s (bands at 42 k-points) on 16 vCPUs (AMD EPYC).", "HSE06 single point with band energies, 2 runs (12 atoms): 10 s (24 k-points, bands at 1 k-point) and 27 s (12 k-points, bands at 4 k-points, cell with vacuum) on 16 vCPUs (AMD EPYC).", "Together these used 31 vCPU-minutes."]}}